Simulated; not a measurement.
{"formula": "KLuPo2", "space_group": "P6_3/mmc", "property": "relaxed structure and formation energy", "method": {"name": "r²SCAN+rVV10", "program": "our DFT code", "known_error": "On compounds with a large volume per atom in our tests, it missed measured formation enthalpies by 0.06 eV per atom and volumes by 1.7% on average."}, "notes": ["The values with spin–orbit coupling rest on a further run, with no atom moved. All the others leave it out. In our tests on six compounds, our DFT code and VASP differed by 0.01 eV per atom on average in the coupling's effect on the formation energy.", "The hull is built from a list of measured and predicted phases of these elements, in the same method. Most of those were relaxed by a learned potential and then loosely by DFT, which in a few left the potential's cell as it was.", "Without spin–orbit coupling, which lowers free atoms of Tl, Pb, Bi and Po, the cohesive energy is too high.", "The density takes Po's mass number as 209.", "Nearly all the compounds of Po from which the hull is built are copies of like elements' compounds, so a missing competing phase is likelier than usual.", "Polonium has no stable isotope, so this crystal is radioactive.", "Without spin–orbit coupling, the gap in r²SCAN+rVV10 of a compound of Pb, Bi or Po can be far wider than the real one, as it is in PbTe and Bi₂Te₃.", "With spin–orbit coupling a gap in r²SCAN+rVV10 is usually too narrow, so it needn't be nearer the real one than the gap without."], "values": {"formation_energy_eV_per_atom": -1.275, "energy_above_hull_meV_per_atom": 8, "cohesive_energy_eV_per_atom": 3.88, "band_gap_eV": 1.42, "gap_is_direct": false, "least_direct_gap_eV": 1.96, "density_g_per_cm3": 7.23, "volume_Å3_per_atom": 36.27, "magnetic_order": "none", "formation_energy_with_spin_orbit_eV_per_atom": -1.17, "band_gap_with_spin_orbit_eV": 0.6, "least_direct_gap_with_spin_orbit_eV": 1.16, "dimensions_of_bonding": 3, "is_polar": false, "nearest_neighbours_Å": {"Lu–Po": 3.12, "K–Po": 3.55}, "neighbours": {"K": "6 Po at 3.55 Å [trigonal prism]", "Lu": "6 Po at 3.12 Å [octahedron]", "Po": "3 Lu at 3.12 Å and 3 K at 3.55 Å"}, "lowest_mixture_of_other_formulas": [{"formula": "Lu2Po3", "space_group": "Fddd", "share_of_atoms": 0.625, "formation_energy_eV_per_atom": -1.201, "structure_is_by_analogy": true}, {"formula": "K2Po", "space_group": "Pnma", "share_of_atoms": 0.375, "formation_energy_eV_per_atom": -1.07, "structure_is_by_analogy": true}], "energy_above_that_mixture_meV_per_atom": -123}, "structure": {"cell": {"a": 4.477, "c": 16.715}, "sites": [["K", "2c", "1/3", "2/3", 0.25], ["Lu", "2a", 0, 0, 0], ["Po", "4f", "1/3", "2/3", 0.6044]], "relaxed_in": "r²SCAN+rVV10", "before_relaxation": {"source": "a guess, made by putting other elements into a structure that a learned potential had relaxed, and scaling its cell", "space_group": "P6_3/mmc", "cell": {"a": 4.522, "c": 18.064}, "sites": [["K", "2c", "1/3", "2/3", 0.25], ["Lu", "2a", 0, 0, 0], ["Po", "4f", "1/3", "2/3", 0.5912]]}}, "notes_on_the_results": {"notes": ["DFT reaches this structure both by itself and after a learned potential has taken the relaxation's first steps. No distortion of lower symmetry was looked for, except any that an order of spins or orbitals brings, so the crystal may be unstable against one.", "The formation energy is relative to bcc K, hcp Lu (ferromagnetic in r²SCAN+rVV10, unlike the real metal; the moments lower that metal by about 25 meV per Lu atom) and simple cubic Po.", "The crystal lies 8 meV per atom above another structure of this formula, one built by analogy with a form of KErTe₂, in space group R-3m. That structure has a formation energy of −1.283 eV per atom and 36.2 Å³ per atom, and is listed with 4 atoms in its primitive cell. On its own mesh of k-points, that structure's gap is 1.5 eV in r²SCAN+rVV10.", "No moments survive from a start with parallel spins.", "The band gap is indirect, from Γ to M. The least direct gap lies at Γ."]}, "run_times": {"relaxation_and_ground_state": ["The learned potential PET-MAD, first guess at the structure, which DFT may not use (8 atoms): 12 s on 4 vCPUs (AMD EPYC).", "Our DFT code, r²SCAN+rVV10 single point, 3 runs (8 atoms, 50 k-points): from 18 s to 48 s (spin-polarised) on 4 vCPUs, summing to 95 s.", "Our DFT code, r²SCAN+rVV10 relaxation, 3 runs (8 atoms, 50 k-points): from 32 s (2 steps) to 2.3 min (9 steps) on 4 vCPUs, summing to 4.8 min.", "Our DFT code, r²SCAN+rVV10 relaxation (8 atoms, 243 k-points, 9 steps): 54 s on 16 vCPUs (AMD EPYC).", "Our DFT code, r²SCAN+rVV10 single point with band energies, 3 runs (8 atoms, 50 k-points): from 19 s (bands at 10 k-points) to 31 s (bands at 45 k-points) on 4 vCPUs (AMD EPYC), summing to 75 s.", "Our DFT code, r²SCAN+rVV10+SOC single point with band energies, 2 runs (8 atoms, 50 k-points): 54 s (bands at 10 k-points) and 4.2 min (with a search for the band edges over many further k-points) on 16 vCPUs (Intel Xeon).", "Together these used 2.1 vCPU-hours."]}}